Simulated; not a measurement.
{"formula": "Ti2MnIr", "space_group": "P4/mmm", "property": "optical response and colour of a metal", "method": {"name": "r²SCAN", "program": "dft", "known_error": "In our tests on 21 metals, its reflectance near 633 nm missed the measured one by 4 percentage points in the median, but by 19 to 28 in copper, TiN and AuAl₂, and in an earlier test by 38 in VN."}, "notes": ["The spectrum is that of independent particles, without local fields or spin–orbit coupling. The free electrons' damping isn't calculated, but taken as 0.1 eV. The transitions between bands are smeared by 0.1 eV, and their lifetimes, which would smooth peaks and dips, are left out.", "A reflectance is a flat surface's at normal incidence, and the colour is that of its mirror reflection in daylight. They and ε are means over polarisations. The film is free-standing and has that mean ε, and the sunlight is AM1.5G. The sphere is far smaller than the wavelength, and a value for a range is a mean over photon energy.", "The lowest plasmon is taken as the first energy at which ε₁ rises through zero with an ε₂ under 2, or under 5 if that zero is sharp. The strongest peak of energy loss can lie far higher. Over 8 eV ε₁ often grazes zero, so the plasmon can be many eV wide, and another zero could have counted. Its energy hasn't been tested against measurement."], "structure": {"cell": {"a": 3.015, "c": 6.091}, "sites": [["Ti", "2g", 0, 0, 0.2338], ["Mn", "1c", 0.5, 0.5, 0], ["Ir", "1d", 0.5, 0.5, 0.5]], "relaxed_in": "r²SCAN", "starting_structure": "a calculated one from the Open Quantum Materials Database"}, "values": {"unscreened_plasma_energy_of_free_electrons_eV": 2.77, "least_unscreened_plasma_energy_over_polarisations_eV": 2.54, "polarisation_of_plasmon_and_onset": "across c", "lowest_plasmon_eV": 13.21, "interband_onset_eV": null, "reflectance_percent": {"450 nm": 58, "550 nm": 60, "633 nm": 58, "650 nm": 58}, "permittivity_at_633_nm": {"ε1": 16, "ε2": 35}, "interband_ε2": {"0.5 eV": 47, "0.75 eV": 29, "1 eV": 26, "1.25 eV": 27, "1.5 eV": 33, "2 eV": 35, "3 eV": 27, "5 eV": 13}, "colour_CIELAB": {"L*": 81, "a*": -1, "b*": 1, "C*": 1}, "sunlight_absorbed_by_an_opaque_piece_percent": 42, "daylight_through_a_10_nm_film_percent": 11, "width_of_hyperbolic_range_eV": 0.0, "absorption_of_a_small_sphere_in_water_um2_per_um3": {"400 to 700 nm": 7.7, "700 to 1350 nm": 2.5}, "mean_interband_ε2_from_800_to_2500_nm": 30}, "ground_state": {"method": "r²SCAN", "program": "dft", "energy_above_hull_meV_per_atom": 15, "magnetic_order": "none"}, "notes_on_the_results": {"notes": ["The free electrons' plasma energy is 2.77 eV (2.9 across c and 2.5 along c). The plasmon is given for light polarised across c, where the crystal conducts best. That polarisation's ε₁ first rises through zero at 0.53 eV, but with an ε₂ of 49 that is too damped to count as a plasmon. The lowest zero that is sharp, or has little loss, is the plasmon at 13.21 eV.", "Up to 8 eV, the mean ε₂ of the transitions between bands has a local peak of 37 at 2.2 eV. For light polarised across c, the ε₂ of the transitions between bands is already over 1 at 0.3 eV, the lowest energy that is looked at, so no onset is given. A clear window, in which it stays under 1 just above the plasmon, is looked for only where the plasmon lies under 5 eV.", "The absorption of a small sphere of it in water has no strong, clear peak between 0.5 and 5 eV, but rises to 34 μm² per μm³ by 5 eV. The sphere's plasmon needs ε₁ near −3.5 and a small ε₂.", "From 3.58 eV to 4.26 eV, ε₁ is negative for one polarisation and positive for another, and that is the widest of several such stretches. But to count as hyperbolic it has to be larger in size than ε₂ in both, and no such range is 0.05 eV wide. Within that stretch it comes nearest at 3.82 eV, where ε is −2.0 + 23i across c and 1.8 + 20i along c.", "The remaining notes are on the crystal's structure and ground state.", "The crystal lies 15 meV per atom above another structure of this formula, one from the Materials Project in space group Fm-3m."]}, "run_times": {"this_property": ["r²SCAN single point with independent-particle optics (4 atoms, 980 k-points, 245-point k-mesh for the optics, 67 bands, k·p interpolation between the k-points): 33 s on 4 vCPUs (AMD EPYC)."]}}